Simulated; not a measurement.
{"title": "The residual resistivity of amorphous Ta36Ti54N10", "composition, at.%": {"Ta": 35.7, "Ti": 54.3, "N": 10.0}, "series": ["The residual resistivity of amorphous Ta–Ti–N with Ta:Ti about 2:3", "The residual resistivity of amorphous Ta–Ti–N with about 10 at.% N"], "method": "The Kubo–Greenwood formula, summed by our own script on the levels and velocities of plane-wave PAW DFT in VASP 6.6.1, in r²SCAN, PBEsol and LDA, all on structures that PBEsol relaxed at 520 eV on 2×2×2 k-points. Each method has one self-consistent run on each cell, on 8 other inequivalent k-points, at 400 eV, with a Gaussian smearing of 0.1 eV and the PBE PAW datasets N, Ti_pv and Ta. The runs have no spin, and no moments were tried. A periodic cell conducts perfectly by itself, so each one's conductivity, as a mean over directions, was summed with an added scattering rate η of 0.1 to 0.5 eV (a Lorentzian's half width), and fitted to 1/(ρ + aη) + cη. The result is the cells' mean ρ, and the extrapolation is our own. The atoms are at rest, so it leaves out phonons, as well as grain boundaries, surfaces, spin–orbit coupling and localisation beyond the cell.", "structures found by": "Three glasses of 140 atoms in a cube were quenched on the learned potential PET-MAD-XS, which has no spin, with every mass set to 40 u. Each random packing was held at 4200 K for 4 ps, cooled to 1260 K at a fixed volume, in 5 or 20 ps, and then further at zero pressure. The learned potential PET-MAD relaxed its atoms, and PBEsol then relaxed those and its volume. That is a far faster quench than any real one, and a deposited film may be less dense, differently ordered, partly crystalline or of several phases.", "our tests": "We haven't tested the size of the glass's cell, or the speed of its quench.", "lab check": "This method missed its lab check on glasses. r²SCAN (or PBEsol, for one with moments) was off by a factor of 1.5 on average, where our limit for passing is 1.35, against the measured resistivities of 14 amorphous alloys of transition metals with Si, Al or N. It was too low for 12 of them, and sevenfold too low for the richest in Si. It also put two of Ti with Si in the wrong order, among three pairs that differ only in composition. All were of two elements, only one had N, and none had Cu, Ru, Rh, Ir, B, C, O or two transition metals.", "results": {"r²SCAN": {"the residual resistivity, in µΩ·cm": 161, "the same from each cell alone, µΩ·cm": [160, 167, 154], "the same from η of 0.2 to 0.6 eV, µΩ·cm": 159, "states at the Fermi level, per eV and atom": 0.96}, "PBEsol": {"the residual resistivity, in µΩ·cm": 146, "the same from each cell alone, µΩ·cm": [147, 151, 139], "the same from η of 0.2 to 0.6 eV, µΩ·cm": 144, "states at the Fermi level, per eV and atom": 1.1}, "LDA": {"the residual resistivity, in µΩ·cm": 141, "the same from each cell alone, µΩ·cm": [143, 146, 134], "the same from η of 0.2 to 0.6 eV, µΩ·cm": 140, "states at the Fermi level, per eV and atom": 1.1}}, "the methods' range, as % of their mean": 13, "each element's rough share of the states at the Fermi level within the atoms' spheres, in r²SCAN, %": {"Ta": 37, "Ti": 62, "N": 0}, "the relaxed cells, in PBEsol": {"density, g/cm³": 9.56, "shortest and typical distance from an atom of the first element to the nearest of the second, Å": {"N–N": [2.68, 3.29], "N–Ta": [2.02, 2.12], "N–Ti": [1.96, 2.02], "Ta–Ta": [2.53, 2.74], "Ta–Ti": [2.48, 2.72], "Ti–Ti": [2.41, 2.66]}}, "the first cell": {"vectors, Å": [[13.08, 0.0, 0.0], [0.0, 13.08, 0.0], [0.0, 0.0, 13.08]], "atoms, Å": [["N", 6.12, 2.33, 3.23], ["N", 1.72, 6.81, 7.05], ["N", 8.0, 11.45, 12.04], ["N", 3.88, 12.45, 4.28], ["N", 12.61, 12.82, 8.52], ["N", 1.59, 1.97, 7.85], ["N", 12.37, 1.62, 0.78], ["N", 4.38, 1.38, 6.66], ["N", 9.34, 0.09, 6.7], ["N", 0.74, 11.57, 6.03], ["N", 9.21, 9.38, 2.17], ["N", 8.08, 10.79, 6.92], ["N", 12.51, 2.4, 11.04], ["N", 11.32, 5.3, 8.53], ["Ti", 5.39, 10.19, 2.03], ["Ti", 3.44, 12.55, 2.28], ["Ti", 2.29, 2.08, 3.0], ["Ti", 0.18, 1.5, 9.36], ["Ti", 5.0, 1.2, 4.56], ["Ti", 11.26, 0.56, 7.21], ["Ti", 6.52, 11.81, 8.47], ["Ti", 0.9, 8.37, 8.24], ["Ti", 4.14, 12.15, 12.84], ["Ti", 3.8, 2.18, 12.62], ["Ti", 7.84, 8.01, 11.84], ["Ti", 1.87, 12.58, 4.58], ["Ti", 12.31, 8.75, 3.5], ["Ti", 0.94, 9.74, 5.2], ["Ti", 5.25, 1.49, 1.65], ["Ti", 10.91, 3.41, 7.68], ["Ti", 9.02, 4.66, 5.87], ["Ti", 5.39, 0.49, 10.9], ["Ti", 5.12, 8.02, 4.31], ["Ti", 11.55, 9.6, 9.37], ["Ti", 4.12, 12.55, 6.3], ["Ti", 9.21, 7.68, 9.65], ["Ti", 7.44, 12.75, 5.95], ["Ti", 12.16, 3.38, 12.8], ["Ti", 7.4, 3.44, 1.95], ["Ti", 10.68, 8.42, 11.85], ["Ti", 12.63, 13.02, 1.96], ["Ti", 2.23, 10.74, 7.28], ["Ti", 11.08, 12.46, 9.9], ["Ti", 2.24, 3.74, 8.8], ["Ti", 9.45, 9.13, 7.13], ["Ti", 7.53, 2.67, 10.26], ["Ti", 0.65, 8.81, 11.3], ["Ti", 5.75, 5.46, 5.56], ["Ti", 3.28, 1.19, 8.46], ["Ti", 7.47, 1.47, 12.93], ["Ti", 0.96, 0.14, 7.12], ["Ti", 0.54, 6.81, 5.29], ["Ti", 4.02, 4.56, 1.08], ["Ti", 11.71, 10.74, 12.11], ["Ti", 4.45, 3.64, 3.78], ["Ti", 8.57, 9.96, 0.3], ["Ti", 8.89, 1.4, 8.26], ["Ti", 12.3, 11.11, 7.37], ["Ti", 12.25, 11.66, 4.58], ["Ti", 5.08, 5.17, 8.67], ["Ti", 1.98, 8.29, 3.12], ["Ti", 10.13, 5.84, 11.8], ["Ti", 7.29, 9.92, 5.29], ["Ti", 13.02, 8.82, 0.92], ["Ti", 10.92, 10.63, 1.87], ["Ti", 9.74, 11.53, 5.49], ["Ti", 10.43, 0.25, 3.37], ["Ti", 5.4, 9.34, 12.69], ["Ti", 12.65, 1.52, 4.76], ["Ti", 1.45, 1.31, 0.68], ["Ti", 1.5, 3.11, 11.49], ["Ti", 2.93, 6.61, 8.74], ["Ti", 3.03, 10.54, 11.1], ["Ti", 9.41, 1.79, 5.59], ["Ti", 4.84, 3.31, 6.79], ["Ti", 9.52, 4.7, 9.39], ["Ti", 3.85, 11.94, 9.18], ["Ti", 7.42, 8.24, 2.28], ["Ti", 1.46, 4.17, 1.15], ["Ti", 9.65, 8.91, 4.14], ["Ti", 0.26, 3.04, 6.85], ["Ti", 7.31, 3.69, 7.78], ["Ti", 9.29, 11.72, 8.17], ["Ti", 11.59, 4.1, 5.13], ["Ti", 8.14, 6.01, 0.65], ["Ti", 11.83, 6.95, 9.71], ["Ti", 6.25, 10.81, 10.98], ["Ti", 3.51, 10.36, 4.13], ["Ti", 1.1, 10.88, 2.55], ["Ti", 5.68, 7.54, 10.16], ["Ta", 10.95, 6.49, 4.15], ["Ta", 0.72, 11.65, 9.86], ["Ta", 2.54, 2.16, 5.84], ["Ta", 2.94, 8.2, 6.12], ["Ta", 7.74, 0.87, 3.04], ["Ta", 4.33, 7.7, 1.71], ["Ta", 10.29, 1.92, 10.79], ["Ta", 12.5, 6.34, 12.74], ["Ta", 12.25, 4.18, 10.04], ["Ta", 5.85, 11.86, 3.8], ["Ta", 2.39, 0.43, 11.12], ["Ta", 6.79, 12.13, 0.63], ["Ta", 9.02, 3.63, 12.52], ["Ta", 6.02, 3.71, 12.66], ["Ta", 8.13, 13.04, 10.58], ["Ta", 0.19, 5.55, 7.73], ["Ta", 10.4, 6.44, 7.07], ["Ta", 1.15, 11.55, 12.82], ["Ta", 9.11, 10.36, 10.59], ["Ta", 3.28, 7.8, 11.45], ["Ta", 8.39, 11.22, 2.89], ["Ta", 4.78, 2.9, 10.02], ["Ta", 7.81, 7.28, 5.46], ["Ta", 3.77, 5.08, 11.31], ["Ta", 10.36, 7.71, 1.51], ["Ta", 6.05, 1.21, 8.03], ["Ta", 8.54, 5.77, 3.3], ["Ta", 12.56, 2.84, 2.47], ["Ta", 2.75, 9.69, 0.68], ["Ta", 10.21, 1.7, 1.05], ["Ta", 1.17, 5.91, 10.66], ["Ta", 4.03, 9.26, 8.96], ["Ta", 7.12, 3.22, 4.81], ["Ta", 13.05, 6.13, 2.45], ["Ta", 11.78, 8.64, 6.31], ["Ta", 10.6, 4.8, 1.51], ["Ta", 9.76, 12.45, 12.87], ["Ta", 5.66, 6.55, 12.81], ["Ta", 5.97, 5.76, 2.68], ["Ta", 7.22, 9.3, 8.48], ["Ta", 1.11, 4.16, 4.33], ["Ta", 5.38, 7.55, 7.18], ["Ta", 7.61, 6.42, 8.12], ["Ta", 9.76, 3.08, 3.41], ["Ta", 7.2, 5.36, 10.76], ["Ta", 4.96, 10.09, 6.59], ["Ta", 1.99, 6.75, 0.5], ["Ta", 2.98, 5.91, 3.39], ["Ta", 2.89, 5.18, 6.23], ["Ta", 12.5, 0.58, 12.06]]}, "notes_on_the_results": {"doubts": ["A glass began to crystallise in its first quench, and was cooled again faster."]}, "run_times": ["melting and quenching, on the learned potential PET-MAD-XS, 3 runs (140 atoms): 784 to 1,192 s each on 4 vCPUs (Intel Xeon).", "relaxations with the learned potential PET-MAD, and not DFT, 3 runs (140 atoms): 32 to 62 s each on 4 vCPUs (AMD EPYC).", "PBEsol relaxation, in VASP, 7 runs (140 atoms): 949 to 10,297 s each on 32 vCPUs (AMD EPYC, Intel Xeon).", "r²SCAN single point with optical matrix elements, in VASP, 3 runs (140 atoms): 1,567 to 2,579 s each on 32 vCPUs (AMD EPYC, Intel Xeon).", "PBEsol single point with optical matrix elements, in VASP, 3 runs (140 atoms): 1,420 to 1,606 s each on 32 vCPUs (AMD EPYC, Intel Xeon).", "LDA single point with optical matrix elements, in VASP, 3 runs (140 atoms): 1,555 to 1,873 s each on 32 vCPUs (AMD EPYC, Intel Xeon)."]}